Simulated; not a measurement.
{"formula": "Ba3Pd3Ga", "space_group": "C2/m", "property": "electric field gradients and quadrupole couplings", "method": {"name": "r²SCAN", "program": "our DFT code", "known_error": "In our tests on 74 crystals, 83 quadrupole couplings of various elements lay typically 10% from the measured ones, and within 25% four times in five, though small ones can be far off."}, "notes": ["The gradients are for atoms at rest. Vzz is the tensor's principal value of largest size. A coupling is the size of eQVzz/h, for the isotope's tabulated quadrupole moment Q (Stone, IAEA, INDC(NDS)-0833, 2021). A site's number counts its element's sites in the structure's order."], "caution": "Some of these results are doubtful; see the notes after them.", "values": {"sites": {"Ba1": {"Vzz_1e21_V_per_m2": 6.55, "asymmetry": 0.36, "isotope": "137Ba", "quadrupole_coupling_size_MHz": 37.4, "highest_NQR_line_MHz": 19.1}, "Ba2": {"Vzz_1e21_V_per_m2": -4.92, "asymmetry": 0.44, "isotope": "137Ba", "quadrupole_coupling_size_MHz": 28.1, "highest_NQR_line_MHz": 14.5}, "Ba3": {"Vzz_1e21_V_per_m2": 6.68, "asymmetry": 0.53, "isotope": "137Ba", "quadrupole_coupling_size_MHz": 38.1, "highest_NQR_line_MHz": 19.9}, "Pd1": {"Vzz_1e21_V_per_m2": 10.6, "asymmetry": 0.04, "isotope": "105Pd", "quadrupole_coupling_size_MHz": 170, "highest_NQR_line_MHz": 51.0}, "Pd2": {"Vzz_1e21_V_per_m2": 7.93, "asymmetry": 0.37, "isotope": "105Pd", "quadrupole_coupling_size_MHz": 126, "highest_NQR_line_MHz": 37.0}, "Pd3": {"Vzz_1e21_V_per_m2": 7.81, "asymmetry": 0.85, "isotope": "105Pd", "quadrupole_coupling_size_MHz": 125, "highest_NQR_line_MHz": 33.8}, "Ga": {"Vzz_1e21_V_per_m2": 6.42, "asymmetry": 0.04, "Vzz_axis": "along a", "isotope": "69Ga", "quadrupole_coupling_size_MHz": 26.6, "highest_NQR_line_MHz": 13.3}}}, "structure": {"cell": {"a": 12.134, "b": 4.503, "c": 16.083, "beta": 110.53}, "sites": [["Ba", "4i", 0.0258, 0, 0.3861], ["Ba", "4i", 0.0982, 0, 0.9238], ["Ba", "4i", 0.2411, 0, 0.2242], ["Pd", "4i", 0.2983, 0, 0.4619], ["Pd", "4i", 0.3947, 0, 0.9239], ["Pd", "4i", 0.437, 0, 0.7579], ["Ga", "4i", 0.2596, 0, 0.6094]], "relaxed_in": "r²SCAN", "starting_structure": "a calculated one from the Alexandria database"}, "ground_state": {"method": "r²SCAN", "program": "our DFT code", "energy_above_hull_meV_per_atom": 20, "magnetic_order": "none"}, "notes_on_the_results": {"notes": ["By Löwdin's projections, Ga's p orbital along the axis of Vzz holds 0.68 electrons, and the two across it 0.76 each on average. These counts move charge from anions to cations, so they compare only between sites with like neighbours, and to about 0.03 electron. In our tests an imbalance of under 0.2 electron followed the gradient poorly.", "The gradient at Pd1, Pd2 and Pd3 is what is left of large parts that cancel. In our repeats of gradients over 0.3 × 10²¹ V/m² that passed our other checks, our DFT code's and VASP's sizes differed by over a quarter at 3 of 36 sites of Pd and 12 of 55 of Pt.", "At Ba1, Ba2, Ba3, Pd1, Pd2 and Pd3, a coarser mesh of k-points may change the gradient by up to a quarter, or by 0.04 × 10²¹ V/m² where it is small.", "Where the asymmetry is near 1, Vzz's sign and axis say little."]}, "run_times": {"this_property": ["Our DFT code, r²SCAN single point with electric field gradients, 2 runs (14 atoms): 21 s (225 k-points) and 54 s (540 k-points) on 16 vCPUs (AMD EPYC).", "Our DFT code, r²SCAN single point (14 atoms, 225 k-points): 34 s on 16 vCPUs (AMD EPYC).", "Together these used 29 vCPU-minutes."]}}